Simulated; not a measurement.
{"formula": "Zn3In2S6", "space_group": "P3m1", "property": "an insulator's quasiparticle gap, as photoemission measures it", "method": {"name": "G₀W₀, starting from the crystal as relaxed in r²SCAN+rVV10", "program": "dft", "settings": {"start": "HSE06"}, "as_run": ["G₀W₀ from HSE06, by the DFT code, on the structure that r²SCAN+rVV10 relaxed in the DFT code, with the screening's full dependence on frequency and without spin–orbit coupling or phonons."], "by_quantity": ["band gap, least direct gap: G₀W₀ from HSE06"], "in_general": "One step of many-body perturbation theory corrects a starting functional's band edges for screened exchange and correlation. Excitons, phonons and spin–orbit coupling, which usually lower absorption edges, are left out. Started from r²SCAN it averaged 0.1 eV above 24 simple solids' measured gaps, and started from HSE06 0.3, scattering by 0.2. From r²SCAN, shallow filled d levels left gaps too narrow, by 1.4 eV in CuCl and 0.5 in ZnO, probably partly because our basis is incomplete. The DFT code calculates the quasiparticle levels. Our own scripts extrapolate them in plane waves and k-points, interpolate the corrections onto the crystal's denser bands, and for heavy atoms may estimate spin–orbit coupling from its effect in r²SCAN."}, "notes": ["G₀W₀ from HSE06, by the DFT code, on the structure that r²SCAN+rVV10 relaxed in the DFT code, with the screening's full dependence on frequency and without spin–orbit coupling or phonons."], "values": {"band_gap_by_G₀W₀_from_HSE06_in_eV": 1.18, "least_direct_gap_by_G₀W₀_from_HSE06_in_eV": 1.18, "excess_of_the_least_direct_gap_over_the_band_gap_by_G₀W₀_from_HSE06_in_eV": 0}, "structure": {"cell": {"a": 3.859, "c": 18.157}, "sites": [["Zn", "1a", 0, 0, 0], ["Zn", "1a", 0, 0, 0.4221], ["Zn", "1b", "1/3", "2/3", 0.5892], ["In", "1b", "1/3", "2/3", 0.1845], ["In", "1c", "2/3", "1/3", 0.7957], ["S", "1a", 0, 0, 0.2401], ["S", "1a", 0, 0, 0.556], ["S", "1a", 0, 0, 0.8764], ["S", "1b", "1/3", "2/3", 0.0461], ["S", "1b", "1/3", "2/3", 0.3847], ["S", "1b", "1/3", "2/3", 0.7232]], "relaxed_in": "r²SCAN+rVV10", "starting_structure": "a calculated one from the Materials Project"}, "notes_on_the_results": {"notes": ["Band gap by G₀W₀: 1.18 eV, direct, at Γ.", "In HSE06, G₀W₀'s two edge states lie 0.77 eV apart. With bare exact exchange in place of HSE06's exchange and correlation they would lie 6.7 eV apart, so screening takes back 5.5 eV. The quasiparticles' weights Z are 0.77 at the top and 0.80 at the bottom.", "Convergence: 72 k-points, with the screening and the empty bands cut off at 100 eV, give an unconverged 1.13 eV. Extrapolating the mesh, from 25 and 72 points, changes that by +0.04 eV. Extrapolating the basis, by runs with harder PAW files and cutoffs of up to 260 eV on a coarser mesh, and by a remainder that is fitted to higher cutoffs in small cells, changes it by +0.01 eV. The numerical error is about ±0.06 eV, mostly from the basis.", "Spin–orbit coupling changes r²SCAN's gap by under 0.02 eV."], "on_the_method": {"caveats": ["The numerical error is about ±0.06 eV, mostly from the basis."], "uncertainty_of_the_calculation": {"band gap": "0.06 eV"}}}, "run_times": {"this_calculation": ["G₀W₀@HSE06 quasiparticle energies with their ground state, 2 runs (11 atoms, 581 bands, 100 eV screening cutoff): 21 s (4 k-points) and 96 s (25 k-points) on 4 vCPUs (Intel Xeon).", "G₀W₀@HSE06 quasiparticle energies with their ground state, 4 runs (11 atoms): from 10 s (4 k-points, 641 bands, 105 eV screening cutoff) to 1.7 min (4 k-points, 2,298 bands, 260 eV screening cutoff) on 16 vCPUs, summing to 3.6 min.", "r²SCAN+rVV10 single point with band energies (11 atoms, 144 k-points, bands at 14 k-points): 15 s on 4 vCPUs (Intel Xeon).", "r²SCAN single point, 2 runs (11 atoms): 10 s (36 k-points) and 13 s (200 k-points) on 4 vCPUs (Intel Xeon).", "r²SCAN single point with band energies (11 atoms, 144 k-points, bands at 79 k-points): 7 s on 16 vCPUs (AMD EPYC).", "r²SCAN single point with band energies (11 atoms, 144 k-points, bands at 12 k-points): 13 s on 4 vCPUs (Intel Xeon).", "r²SCAN+SOC single point with band energies (11 atoms, 98 k-points, with a search for the band edges over many further k-points): 8 s on 16 vCPUs (AMD EPYC).", "Together these used 72 vCPU-minutes."]}}